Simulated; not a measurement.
{"material": "amorphous Hf₇₅Al₁₉Si₆ oxide", "family": "amorphous high-κ oxides", "design": {"base": "Hf", "second": "Si", "second_percent": 6, "third": "Al", "third_percent": 19, "fourth": null, "fourth_percent": 0, "nitrogen": 0}, "nominal_atomic_percent": {"Al": 6.54, "Hf": 25.82, "O": 65.58, "Si": 2.07}, "method": "One cell of this glass, which learned potentials quenched from the melt and DFT then relaxed. One cell's values scatter about the glass's. Springs kept the hot anions from pairing. So fast a quench leaves more disorder than a real glass has, and the composition may really crystallise or unmix. VASP then calculated the cells in r²SCAN+rVV10 at one k-point, without spin. A cell counts as relaxed if no force is over 0.15 eV/Å. A learned potential proposes how the ions follow a strain or a field, and directions in which it slides are pinned. That can leave one cell's modulus a fifth too high. The moduli are Voigt's averages, an upper bound. Neighbours are counted within 1.32 times the cation's usual distance to its three nearest anions, and their means are over the cations. The mean bond length averages each kind of bond's median. The formation energy is from the elements' crystals and molecules, whose runs had their own cutoff and k-meshes, with no correction. The electrons' responses are plain r²SCAN's. The spectrum is of independent electrons on a finer mesh, with the empty bands raised by HSE06's shift. Tauc's line is fitted where α is 30,000 to 200,000 per cm, and no gap is given where it ends well below the cells' lowest transitions. The index is at 633 nm, from ε∞ in a finite field, with that spectrum's dispersion.", "check_against_measurements": {"summary": "Against measurements on dense films and bulk glasses of oxides and oxynitrides, this method's mean error, and its root-mean-square error in a change, were: density 1% low and 5% (45 cases); Young's modulus 18% low and 21% (29 cases); index 1% high and 3% (34 cases); dielectric constant κ 3% low and 37% (76 cases); Tauc gap 13% low and 23% (31 cases, and 1 with no value). Over amorphous materials of all sorts, they were 1% high and 2% for 50 bond lengths, and 1% high and 13% for 53 coordination numbers. No formation energy or thermal conductivity was compared.", "properties": {"density": {"bar": "met", "least_change_taken_as_resolved": "12%"}, "Young's modulus": {"bar": "missed, with an error in a change of 21% (23% among films), against a bar of 11% and 64% for predicting no change", "least_change_taken_as_resolved": "26%"}, "refractive index": {"bar": "missed, with an error in a change of 4.1% among films, against a bar of 3.5% and 19% for predicting no change", "least_change_taken_as_resolved": "7%"}, "dielectric constant κ": {"bar": "missed, with an error in a change of 37% (45% among films), against a bar of 15% and 90% for predicting no change", "least_change_taken_as_resolved": "57%"}, "Tauc gap": {"bar": "missed, with an error in a change of 23%, against a bar of 9% and 39% for predicting no change", "least_change_taken_as_resolved": "26%"}, "mean bond length": {"bar": "missed, with an error in a change of 2.7% among films, against a bar of 2% and 22% for predicting no change", "least_change_taken_as_resolved": "4%"}, "mean coordination number": {"bar": "missed, with an error in a change of 13% (15% among films), against a bar of 10% and 69% for predicting no change", "least_change_taken_as_resolved": "17%"}}}, "atoms_in_the_cell": {"Al": 6, "Hf": 25, "O": 63, "Si": 2}, "density_g_per_cm3": 8.202, "youngs_modulus_gpa": 148.335, "mean_coordination": 5.97, "mean_bond_length_angstrom": 2.054, "formation_energy_ev_per_atom": -3.577, "static_dielectric_constant": 16.975, "refractive_index": 2.007, "tauc_gap_ev": 5.416, "bulk_modulus_gpa": 147.439, "shear_modulus_gpa": 55.668, "electronic_dielectric_constant": 3.922, "hse06_gap_between_levels_at_gamma_ev": 5.375, "failures": [], "structure_from_the_learned_potential": {"cubic_cell_side_angstrom": 10.5, "positions_angstrom": {"Al": [[2.875, 5.498, 3.649], [0.737, 2.478, 5.754], [5.674, 6.511, 8.149], [9.019, 8.649, 6.964], [4.676, 10.463, 2.111], [9.514, 2.014, 10.388]], "Hf": [[4.57, 4.734, 0.491], [4.23, 8.323, 5.263], [4.875, 1.818, 9.729], [1.678, 9.934, 7.054], [6.831, 9.564, 9.184], [7.988, 0.168, 1.257], [0.494, 5.997, 5.775], [5.436, 0.913, 6.83], [9.638, 6.088, 2.587], [8.339, 3.539, 4.812], [9.237, 6.765, 9.387], [0.529, 3.672, 8.479], [7.133, 3.939, 8.348], [3.772, 3.926, 6.682], [7.366, 10.135, 4.577], [8.693, 1.26, 7.524], [6.278, 7.856, 1.828], [5.149, 3.537, 3.614], [3.184, 1.22, 4.496], [1.892, 8.597, 3.276], [1.919, 1.199, 0.585], [3.664, 9.159, 9.774], [0.073, 0.783, 3.344], [2.386, 6.352, 8.489], [7.125, 6.69, 4.872]], "O": [[6.111, 3.98, 1.81], [6.714, 1.911, 8.156], [2.402, 2.911, 5.427], [7.635, 8.805, 0.565], [8.157, 8.451, 5.412], [8.617, 0.33, 3.163], [5.585, 7.22, 6.406], [3.646, 4.6, 2.336], [9.072, 5.662, 4.836], [5.845, 3.602, 9.898], [7.379, 5.926, 8.704], [10.187, 0.853, 1.215], [3.527, 9.835, 3.5], [1.065, 5.65, 3.826], [0.457, 5.672, 8.992], [6.333, 0.582, 0.173], [1.89, 1.417, 2.636], [8.12, 2.335, 0.974], [2.428, 4.173, 8.238], [4.196, 5.848, 9.174], [10.065, 2.524, 4.405], [2.393, 7.489, 10.303], [1.218, 0.739, 5.17], [3.432, 0.191, 6.316], [8.74, 0.594, 9.529], [0.715, 2.568, 10.175], [5.738, 7.736, 3.874], [7.272, 10.167, 7.283], [2.097, 10.488, 9.148], [4.519, 1.665, 2.943], [5.66, 6.302, 0.935], [0.24, 1.92, 7.391], [7.992, 7.14, 2.974], [6.639, 4.761, 4.552], [4.205, 2.282, 7.86], [2.421, 5.991, 6.495], [3.827, 0.462, 0.528], [3.29, 7.187, 3.727], [9.022, 3.275, 9.146], [7.129, 2.533, 3.445], [4.641, 8.839, 1.173], [10.391, 8.292, 10.047], [2.839, 8.332, 7.908], [10.046, 10.055, 7.034], [6.399, 10.053, 2.644], [5.479, 8.084, 9.082], [3.403, 2.862, 0.165], [8.783, 4.234, 2.634], [9.143, 6.028, 0.698], [4.928, 10.44, 8.627], [0.292, 4.19, 6.435], [8.25, 8.286, 8.491], [8.271, 3.434, 6.757], [0.149, 9.335, 3.644], [10.117, 7.245, 7.057], [1.767, 9.496, 1.236], [4.894, 2.361, 5.396], [5.496, 9.993, 5.279], [5.564, 4.756, 7.301], [2.077, 8.598, 5.421], [7.806, 1.306, 5.58], [4.01, 4.773, 4.793], [0.79, 7.294, 1.91]], "Si": [[1.099, 8.16, 0.549], [7.559, 3.331, 2.078]]}}, "structure_relaxed_by_dft": {"cubic_cell_side_angstrom": 10.482, "positions_angstrom": {"Al": [[2.871, 5.478, 3.642], [0.738, 2.484, 5.748], [5.657, 6.502, 8.14], [9.008, 8.642, 6.948], [4.673, 10.446, 2.101], [9.507, 1.993, 10.369]], "Hf": [[4.552, 4.719, 0.48], [4.212, 8.32, 5.253], [4.869, 1.811, 9.705], [1.665, 9.926, 7.041], [6.831, 9.558, 9.163], [7.981, 0.16, 1.26], [0.498, 5.993, 5.76], [5.424, 0.918, 6.808], [9.618, 6.076, 2.597], [8.314, 3.506, 4.801], [9.214, 6.765, 9.382], [0.526, 3.669, 8.469], [7.117, 3.936, 8.335], [3.758, 3.928, 6.666], [7.356, 10.116, 4.571], [8.68, 1.278, 7.519], [6.27, 7.84, 1.831], [5.145, 3.533, 3.597], [3.185, 1.212, 4.484], [1.893, 8.572, 3.271], [1.916, 1.197, 0.582], [3.674, 9.138, 9.755], [0.078, 0.78, 3.348], [2.368, 6.346, 8.473], [7.103, 6.677, 4.868]], "O": [[6.105, 3.984, 1.795], [6.687, 1.913, 8.144], [2.399, 2.906, 5.417], [7.632, 8.778, 0.558], [8.135, 8.431, 5.411], [8.606, 0.338, 3.169], [5.572, 7.22, 6.4], [3.638, 4.584, 2.328], [9.06, 5.665, 4.836], [5.834, 3.597, 9.88], [7.362, 5.92, 8.704], [10.175, 0.836, 1.211], [3.533, 9.803, 3.499], [1.066, 5.634, 3.816], [0.438, 5.662, 8.98], [6.32, 0.582, 0.181], [1.897, 1.404, 2.641], [8.122, 2.329, 0.969], [2.421, 4.178, 8.238], [4.186, 5.845, 9.154], [10.054, 2.518, 4.402], [2.38, 7.471, 10.285], [1.217, 0.736, 5.178], [3.43, 0.179, 6.302], [8.714, 0.579, 9.514], [0.712, 2.565, 10.163], [5.718, 7.727, 3.87], [7.269, 10.165, 7.261], [2.095, 10.476, 9.129], [4.522, 1.649, 2.928], [5.628, 6.296, 0.939], [0.249, 1.916, 7.376], [7.964, 7.123, 2.973], [6.634, 4.742, 4.539], [4.182, 2.278, 7.841], [2.431, 5.96, 6.476], [3.818, 0.461, 0.523], [3.284, 7.164, 3.717], [8.998, 3.224, 9.111], [7.109, 2.513, 3.42], [4.634, 8.828, 1.16], [10.365, 8.294, 10.027], [2.834, 8.315, 7.888], [10.019, 10.055, 7.012], [6.392, 10.024, 2.642], [5.473, 8.07, 9.069], [3.392, 2.859, 0.165], [8.771, 4.222, 2.646], [9.122, 6.01, 0.707], [4.927, 10.421, 8.609], [0.293, 4.184, 6.429], [8.226, 8.269, 8.461], [8.26, 3.437, 6.753], [0.15, 9.317, 3.656], [10.133, 7.261, 7.051], [1.772, 9.482, 1.237], [4.877, 2.36, 5.375], [5.489, 9.982, 5.271], [5.559, 4.75, 7.283], [2.07, 8.573, 5.409], [7.776, 1.329, 5.567], [4.016, 4.768, 4.78], [0.773, 7.286, 1.91]], "Si": [[1.091, 8.152, 0.553], [7.55, 3.329, 2.062]]}}, "run_times": ["melt and quench on the learned potential PET-MAD-S 1.6 (with VASP's single points, to correct its pressure), 5 runs (96 to 104 atoms): 5,574 to 7,128 s each on 4 vCPUs (AMD EPYC).", "r²SCAN+rVV10 relaxation in VASP, 6 runs (96 to 104 atoms): 224 to 727 s each on 16 vCPUs (AMD EPYC, Intel Xeon).", "r²SCAN response to a field in VASP, 4 runs (96 to 104 atoms): 964 to 1,831 s each on 16 vCPUs (AMD EPYC, Intel Xeon).", "r²SCAN+rVV10 force constants in VASP, 4 runs (96 to 104 atoms): 486 to 741 s each on 16 vCPUs (AMD EPYC, Intel Xeon).", "r²SCAN+rVV10 elastic constants in VASP, 5 runs (96 to 104 atoms): 764 to 1,827 s each on 16 vCPUs (AMD EPYC, Intel Xeon).", "HSE06 levels in VASP, 4 runs (96 to 104 atoms): 253 to 365 s each on 16 vCPUs (AMD EPYC, Intel Xeon).", "r²SCAN optical spectrum in VASP, 4 runs (96 to 104 atoms): 489 to 596 s each on 16 vCPUs (AMD EPYC, Intel Xeon).", "melt and quench on the learned potential PET-MAD-S 1.6 (99 atoms): 4,615 s on 4 vCPUs (Intel Xeon).", "r²SCAN+rVV10 elastic constants in VASP, with no result: 1,323 s on 16 vCPUs (AMD EPYC)."]}